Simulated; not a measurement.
{"formula": "FrTiVF6", "space_group": "Imma", "property": "orbital make-up of the electronic states", "method": {"name": "r²SCAN+U (U = 1.4 eV on Ti and 1 eV on V), with Löwdin's projections of the states", "program": "our DFT code", "known_error": "In our tests on eleven compounds of Cr to Ni, VASP's U, which acts on other orbitals than our DFT code's, gave the d states 1 to 9 points more of the valence edge, in one made the lowest empty state another band's, and moved the d states' centre up by up to 0.4 eV and the anion's p down by up to 0.6 in the five where those were compared, while another choice of orbitals often changes a share by 10 to 60% of itself."}, "notes": ["Our DFT code projects the states on free atoms' orbitals, made orthogonal by Löwdin's method, and our own script averages over energy, so counts and shares are approximate.", "A shell's centre is the mean energy of the middle 80% of its filled states, over all its element's atoms, and its marks are the means around their 10% and 90% points. Its count includes its share of the bonds, so a formally empty shell has one too.", "What a shell has below the lowest energy that is counted, as in the 2s bands of N, O and F, is left out, so its count can be short.", "Energies are from the valence-band top, and states are counted down to −12 eV. A shell may have gaps between its marks, so its centre is a mean and needn't be a level. Weight in a distant band can pull a mark far out, and the centre too.", "The U lowers the filled states of the shell that it acts on and raises the empty ones, so these figures depend on its size.", "The shares of the highest filled and the lowest empty state are means over any states that are degenerate with them. Those within 0.3 eV can differ, since a flatter band nearby can outweigh that state.", "The rest of the states lies in shells that aren't named, such as most elements' outer s, or in no orbital, as between the atoms. Most metals' empty p shells aren't projected on, so their neighbours' counts and shares take in part of that weight.", "The values leave out spin–orbit coupling.", "The remaining notes are on the crystal's structure and ground state.", "Nearly all the compounds of Fr from which the hull is built are copies of like elements' compounds, so a missing competing phase is likelier than usual.", "In our tests on five chlorides and bromides, the gap in r²SCAN with a U was up to 1.5 eV too narrow. We have tested no fluoride, whose gap may be several eV too narrow.", "r²SCAN+U can choose the wrong magnetic order, or give one to a crystal that really has none."], "caution": "The crystal's structure or ground state is in some doubt; see the notes after the results.", "values": {"filled_shells": {"Ti 3d": {"electrons_per_atom": 2.0, "centre_eV": -4.73, "lower_mark_eV": -8.4, "upper_mark_eV": -1.2}, "V 3d": {"electrons_per_atom": 3.4, "centre_eV": -1.1, "lower_mark_eV": -7.0, "upper_mark_eV": -0.2}, "F 2p": {"electrons_per_atom": 5.7, "centre_eV": -6.88, "lower_mark_eV": -8.3, "upper_mark_eV": -5.7}}, "shares_within_0.3_eV_of_the_valence_band_top_percent": {"V 3d": 87, "F 2p": 9, "Ti 3d": 2, "the rest": 1}, "shares_within_0.3_eV_of_the_conduction_band_bottom_percent": {"Ti 3d": 88, "F 2p": 8, "V 3d": 2, "the rest": 2}, "shares_of_the_highest_filled_state_percent": {"V 3d": 87, "F 2p": 12, "the rest": 1}, "shares_of_the_lowest_empty_state_percent": {"Ti 3d": 91, "F 2p": 5, "V 3d": 3, "the rest": 1}, "other_spins_edge_below_the_valence_band_top_eV": 5.37, "other_spins_edge_above_the_conduction_band_bottom_eV": 0.72, "top_and_bottom_have_opposite_spins": false}, "structure": {"cell": {"a": 7.581, "b": 7.526, "c": 10.549}, "sites": [["Fr", "4e", 0, 0.25, 0.6203], ["Ti", "4a", 0, 0, 0], ["V", "4c", 0.25, 0.25, 0.25], ["F", "4e", 0, 0.25, 0.3252], ["F", "4e", 0, 0.25, 0.9311], ["F", "16j", 0.1892, 0.0495, 0.1216]], "relaxed_in": "r²SCAN+U (U = 1.4 eV on Ti and 1 eV on V)", "starting_structure": "a guess, made by putting other elements into another crystal's structure, with its cell estimated from like compounds, by learned potentials and a fit to DFT's volumes"}, "ground_state": {"method": "r²SCAN+U", "program": "our DFT code", "energy_above_hull_meV_per_atom": 0, "magnetic_order": "ferromagnetic"}, "notes_on_the_results": {"notes": ["The remaining notes are on the crystal's structure and ground state.", "The electrons with a U may settle in several states, and this is the lowest that a search found in this cell."]}, "run_times": {"this_property": ["Our DFT code, r²SCAN+U single point with density of states (18 atoms, 6×6×6 k-mesh, 11×11×11 k-mesh for the density of states, spin-polarised): 2.9 min on 16 vCPUs (Intel Xeon)."]}}